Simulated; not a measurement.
{"formula": "Mn3Sn", "space_group": "P6_3/mmc", "property": "the elastic constants, and the bulk, shear and Young's moduli", "method": {"name": "small strains, starting from the crystal as relaxed in LAK", "program": "VASP 6.6.1", "run_in": "LAK", "as_run": ["VASP strained the relaxed crystal, in LAK."], "in_general": "The cell is strained slightly along each independent direction, its atoms are relaxed, and the elastic constants are read from the stresses, in the ground state's own method and magnetic order. The moduli are Hill's means for a dense polycrystal at 0 K. They say how a perfect crystal gives at first, and nothing of when it yields or breaks. Our DFT code, VASP or ABINIT gives the forces and stresses, and our own scripts fit the constants to them. Outside our DFT code they also relax the atoms, and they correct VASP's stress for its cutoff.", "caveats": ["Real crystals have a little extra Mn on the Sn sites. This is the ideal Mn₃Sn."]}, "notes": ["VASP strained the relaxed crystal, in LAK."], "values": {"bulk_modulus_in_GPa": null, "shear_modulus_in_GPa": null, "Young's_modulus_in_GPa": null}, "structure": {"cell": {"a": 5.944, "c": 4.699}, "sites": [["Mn", "6h", 0.838, 0.676, 0.25], ["Sn", "2c", "1/3", "2/3", 0.25]], "relaxed_in": "LAK", "starting_structure": "a measured one from the Crystallography Open Database"}, "notes_on_the_results": {"notes": ["Stiffness: no result. A strained cell's calculation didn't finish."]}, "run_times": {"this_calculation": ["The learned potential PET-OMat, finite-difference Hessian to precondition DFT's relaxation, 2 runs (16 atoms): 10 to 15 s each on 4 vCPUs (Intel Xeon).", "VASP, LAK relaxation in a fixed cell for the elastic constants (16 atoms, 720 k-points, spin-polarised, 6 steps): 9.6 h on 32 vCPUs (AMD EPYC).", "VASP, LAK relaxation in a fixed cell for the elastic constants, unfinished (16 atoms, 720 k-points, spin-polarised): 10 h on 32 vCPUs (AMD EPYC).", "Together these used 628 vCPU-hours."]}}